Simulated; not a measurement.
{"formula": "Ra2NiNpO6", "space_group": "Fm-3m", "property": "band gap", "method": {"name": "HSE06, without phonons or spin–orbit coupling", "program": "dft", "known_error": "We have no test on such magnets, and in our tests on four magnetic dioxides of actinides HSE06 missed the measured gap by 0.3 eV on average."}, "notes": ["Excitations within a partly filled d shell can absorb light far below this gap.", "Spin–orbit coupling, which is left out, splits a partly filled f shell, and may change this gap markedly.", "The remaining notes are on the crystal's structure and ground state.", "Nearly all the compounds of Ra from which the hull is built are copies of like elements' compounds, so a missing competing phase is likelier than usual.", "A partly filled 5f shell has several states in r²SCAN, and a calculation can end in one that is up to 0.1 eV per atom above the lowest, with another gap and another ranking of the magnetic orders.", "The ground state's moments on neptunium are the spins alone, without the orbital moments that spin–orbit coupling brings. The real moments on neptunium, and their order, may be quite different, or they may vanish.", "r²SCAN puts the filled 5f levels of neptunium too high and the empty ones too low, so the real gap may be much wider than r²SCAN's, as it was by 1.5 to 2 eV in our tests of three dioxides.", "r²SCAN+U can choose the wrong magnetic order, or give one to a crystal that really has none."], "structure": {"cell": {"a": 8.422}, "sites": [["Ra", "8c", 0.25, 0.25, 0.25], ["Ni", "4a", 0, 0, 0], ["Np", "4b", 0.5, 0.5, 0.5], ["O", "24e", 0.2533, 0, 0]], "relaxed_in": "r²SCAN+U (U = 2.4 eV on Ni)", "starting_structure": "a guess, made by putting other elements into another crystal's structure, with its cell estimated from like compounds, by learned potentials and a fit to DFT's volumes"}, "values": {"band_gap_eV": 3.42, "gap_type": "direct", "valence_top_at": "L", "conduction_bottom_at": "L", "least_direct_gap_eV": 3.42, "band_gap_with_spin_orbit_eV": null, "sizes_of_the_largest_moments_within_atomic_spheres_μB": {"Ni": 1.71, "Np": 1.17}}, "ground_state": {"method": "r²SCAN+U", "program": "dft", "energy_above_hull_meV_per_atom": 0, "band_gap_eV": 2.31, "band_gap_with_spin_orbit_eV": 1.99, "magnetic_order": "ferromagnetic"}, "notes_on_the_results": {"notes": ["Both edges belong to the majority spin.", "HSE06 with spin–orbit coupling isn't set up here for magnets. The change that the coupling makes in r²SCAN+U would leave a gap of 3.10 eV, but what it does to this partly filled shell there needn't hold in HSE06."]}, "run_times": {"this_property": ["HSE06 single point with band energies, 2 runs (10 atoms, 4×4×4 k-mesh, bands at 1 k-point, spin-polarised): 87 s to 1.7 min each on 16 vCPUs (Intel Xeon).", "PBEsol+U single point, 2 runs (10 atoms, 16 k-points, spin-polarised): 5 to 6 s each on 4 vCPUs (Intel Xeon).", "PBEsol+U search for the lowest filling of the orbitals (10 atoms, 16 k-points, spin-polarised, light settings): 46 s on 4 vCPUs (Intel Xeon).", "Together these used 55 vCPU-minutes."]}}